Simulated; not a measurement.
{"formula": "GaCmTeO6", "space_group": "P-31c", "property": "band gap", "method": {"name": "HSE06, without phonons or spin–orbit coupling, but for the values that name the coupling", "program": "dft", "known_error": "We have no test on such magnets, and in our tests on four magnetic dioxides of actinides HSE06 missed the measured gap by 0.3 eV on average."}, "notes": ["That is with the moments along c, and is only an estimate, since a magnet's band edges may be other states in the two methods.", "The remaining notes are on the crystal's structure and ground state.", "Nearly all the compounds of Cm from which the hull is built are copies of like elements' compounds, so a missing competing phase is likelier than usual.", "r²SCAN can choose the wrong magnetic order, or give one to a crystal that really has none."], "values": {"band_gap_eV": 4.57, "gap_type": "indirect", "valence_top_at": "M", "conduction_bottom_at": "Γ", "least_direct_gap_eV": 4.62, "least_direct_gap_at": "Γ", "band_gap_with_spin_orbit_eV": 4.12}, "structure": {"cell": {"a": 5.138, "c": 10.143}, "sites": [["Ga", "2c", "1/3", "2/3", 0.25], ["Cm", "2b", 0, 0, 0], ["Te", "2d", "2/3", "1/3", 0.25], ["O", "12i", 0.0082, 0.3731, 0.6433]], "relaxed_in": "r²SCAN", "starting_structure": "a guess, made by putting other elements into another crystal's structure, with its cell estimated from like compounds, by learned potentials and a fit to DFT's volumes"}, "ground_state": {"method": "r²SCAN", "program": "dft", "energy_above_hull_meV_per_atom": 0, "band_gap_eV": 3.15, "band_gap_with_spin_orbit_eV": 2.7, "magnetic_order": "antiferromagnetic"}, "notes_on_the_results": {"notes": ["The gap with spin–orbit coupling is HSE06's, less the 0.45 eV that the coupling takes from the gap in r²SCAN on this structure."]}, "run_times": {"this_property": ["HSE06 single point (18 atoms, 32 k-points, spin-polarised): 51 s on 16 vCPUs (Intel Xeon)."]}}